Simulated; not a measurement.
{"formula": "NaNiIrF6", "space_group": "P-31c", "property": "effective masses", "method": {"name": "r²SCAN+U without spin–orbit coupling or phonons, as the bare bands' conductivity masses, averaged over each edge's carriers at 300 K", "program": "The DFT code and BoltzTraP2 26.3.1"}, "notes": ["A carrier's mass is the harmonic mean over directions.", "The distance to the next band is the least at one k-point, among the states within 0.1 eV of the edge.", "A density-of-states mass is that of one band with both spins which would hold as many carriers.", "Spin–orbit coupling on its heavy atoms can change the masses markedly.", "The moments are held in their order, which a real crystal may have lost at 300 K. Another order, even of nearly the same energy, can halve or double a heavy mass.", "Values are capped at 50 mₑ. A heavier mass is only rough, and the interpolation's noise can make it far too light.", "These masses can depend strongly on the U, and with the same U two codes differed by a quarter in one of our tests. Real carriers in such a crystal may hop as small polarons, which are left out.", "Coordinates of k are in the reciprocal axes of the conventional cell.", "The remaining notes are on the crystal's structure and ground state.", "In our tests on five chlorides and bromides, the gap in r²SCAN with a U was up to 1.5 eV too narrow. We have tested no fluoride, whose gap may be several eV too narrow.", "With spin–orbit coupling a gap in r²SCAN+U is usually too narrow, so it needn't be nearer the real one than the gap without.", "r²SCAN+U can choose the wrong magnetic order, or give one to a crystal that really has none."], "caution": "Some of these results are doubtful; see the notes after them.", "values": {"electron_mass_mₑ": 3.7, "electron_masses_by_direction_mₑ": {"in the ab plane": 3.6, "along c": 4.0}, "electron_density_of_states_mass_mₑ": 3.4, "effective_density_of_conduction_states_at_300_K_per_cm3": 1.6e+20, "conduction_bottom_at": "near k = (0.64, −0.32, 0.31)", "distance_to_the_next_conduction_band_of_its_spin_eV": 0.03, "distance_to_the_conduction_bottom_of_the_other_spin_eV": 0.28, "hole_mass_mₑ": 47, "hole_masses_by_direction_mₑ": {"in the ab plane": 32, "along c": "over 50"}, "hole_density_of_states_mass_mₑ": 42, "effective_density_of_valence_states_at_300_K_per_cm3": 6.8e+21, "valence_top_at": "M", "distance_to_the_next_valence_band_of_its_spin_eV": 0.0, "distance_to_the_valence_top_of_the_other_spin_eV": 0.01}, "structure": {"cell": {"a": 5.309, "c": 9.518}, "sites": [["Na", "2b", 0, 0, 0], ["Ni", "2c", "1/3", "2/3", 0.25], ["Ir", "2d", "2/3", "1/3", 0.25], ["F", "12i", -0.0001, 0.351, 0.6401]], "relaxed_in": "r²SCAN+U (U = 2.4 eV on Ni)", "starting_structure": "a calculated one from the Alexandria database"}, "ground_state": {"method": "r²SCAN+U", "program": "dft", "energy_above_hull_meV_per_atom": 40, "magnetic_order": "ferromagnetic", "kind_of_order_is_decided_in_this_method": false}, "notes_on_the_results": {"notes": ["Holes, whose edge lies at M: 32.1 mₑ in the ab plane and 650 along c, with a harmonic mean of 47.0. Their density-of-states mass, that of one band with both spins which would hold as many carriers as all their valleys do, is 42.0 mₑ. At the edge's own wavevector, the next band of its spin lies 0.01 eV lower. Among the states within 0.1 eV of the edge, that vertical distance falls to zero. The other spin's edge lies about 0.01 eV lower.", "The remaining notes are on the crystal's structure and ground state.", "The magnetic order is undecided, since the lowest states are too close to rank with confidence.", "The gap depends on the order: in r²SCAN+U and on the same k-points, another state, with opposed spins and no net moment, has a gap that is 0.08 eV wider."], "on_the_method": {"known_error": "We have no test on magnets or on bands as narrow as its electrons' and holes', whose masses depend strongly on the functional and the U, and whose real carriers often hop as small polarons."}}, "run_times": {"this_property": ["r²SCAN+U single point with band energies, 6 runs (18 atoms, 196 k-points, spin-polarised): from 10 s (bands at 2 k-points) to 61 s (bands at 320 k-points) on 16 vCPUs (Intel Xeon), summing to 3.1 min.", "BoltzTraP2, band interpolation and Boltzmann transport (18 atoms, 22 bands, 162 irreducible k-points): 10 s on 4 vCPUs (AMD EPYC).", "Together these used 51 vCPU-minutes."]}}